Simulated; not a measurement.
{"formula": "LiBeP", "space_group": "P4/nmm", "property": "effective masses", "method": {"name": "r²SCAN without spin–orbit coupling or phonons, as the bare bands' conductivity masses, averaged over each edge's carriers at 300 K", "program": "The DFT code and BoltzTraP2 26.3.1", "known_error": "In our tests against HSE06 with spin–orbit coupling, r²SCAN's mean masses were 8% off for the electrons of 12 semiconductors and 13% off for the holes of nine, which were mostly too light."}, "notes": ["A carrier's mass is the harmonic mean over directions.", "The distance to the next band is the least at one k-point, among the states within 0.1 eV of the edge.", "Coordinates of k are in the reciprocal axes of the conventional cell.", "The remaining notes are on the crystal's structure and ground state.", "The gap in r²SCAN is typically 20 to 30% too narrow, by our tests."], "values": {"electron_mass_mₑ": 0.34, "electron_masses_by_direction_mₑ": {"in the ab plane": 0.24, "along c": 1.4}, "electron_density_of_states_mass_mₑ": 0.43, "effective_density_of_conduction_states_at_300_K_per_cm3": 7.2e+18, "conduction_bottom_at": "Z", "distance_to_the_next_conduction_band_eV": 1.18, "hole_mass_mₑ": 0.39, "hole_masses_by_direction_mₑ": {"in the ab plane": 0.3, "along c": 0.98}, "hole_density_of_states_mass_mₑ": 2.2, "effective_density_of_valence_states_at_300_K_per_cm3": 8e+19, "valence_top_at": "near k = (0.12, 0, 0)", "distance_to_the_next_valence_band_eV": 0.0}, "structure": {"origin_choice": 2, "cell": {"a": 3.608, "c": 6.003}, "sites": [["Li", "2c", 0.25, 0.25, 0.3535], ["Be", "2a", 0.75, 0.25, 0], ["P", "2c", 0.25, 0.25, 0.783]], "relaxed_in": "r²SCAN", "starting_structure": "a measured one from the Crystallography Open Database"}, "ground_state": {"method": "r²SCAN", "program": "dft", "energy_above_hull_meV_per_atom": 0, "magnetic_order": "none"}, "run_times": {"this_property": ["r²SCAN single point with band energies, 6 runs (6 atoms, 128 k-points): from 4 s (bands at 75 k-points) to 9 s (bands at 320 k-points) on 4 vCPUs (AMD EPYC), summing to 41 s.", "BoltzTraP2, band interpolation and Boltzmann transport (6 atoms, 4 bands, 793 irreducible k-points): 39 s on 4 vCPUs (Intel Xeon).", "Together these used 5.3 vCPU-minutes."]}}